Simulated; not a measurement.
{"formula": "Cs2TiOF4", "space_group": "Cmcm", "property": "refractive index and optical absorption", "method": {"name": "r²SCAN by independent particles, moved to HSE06's gap, without excitons, local fields, phonons or spin–orbit coupling", "program": "dft", "known_error": "In our tests on 54 crystals with direct gaps over 1.2 eV, it missed the refractive index measured below the gap by 3% on average, while Abbe numbers were about a quarter too high, and absorption near the edge was often only half the measured."}, "notes": ["The onsets share the error of HSE06's gap. In our tests on 35 oxides of early transition metals to which it gave over 4 eV, HSE06's gap was always wider than the measured one, mostly an edge of absorption, by 1.0 eV on average.", "The remaining notes are on the crystal's structure and ground state.", "In a wide-gap oxide of Ti, V, Nb, Ta, Mo or W, the gap in r²SCAN is typically 0 to 15% below the measured edge of absorption, by our tests."], "structure": {"cell": {"a": 6.348, "b": 15.018, "c": 7.025}, "sites": [["Cs", "4c", 0, 0.0482, 0.25], ["Cs", "4c", 0, 0.7377, 0.25], ["Ti", "4c", 0, 0.3648, 0.25], ["O", "4c", 0, 0.2537, 0.25], ["F", "16h", 0.2084, 0.3944, 0.0648]], "relaxed_in": "r²SCAN", "starting_structure": "a calculated one from the Open Quantum Materials Database"}, "values": {"refractive_index_at_long_wavelengths": 1.55, "electronic_permittivity": 2.41, "refractive_index_at_589_nm": 1.57, "refractive_index_at_589_nm_by_polarisation": {"along a": 1.53, "along b": 1.63, "along c": 1.53}, "birefringence_at_long_wavelengths": 0.093, "birefringence_at_589_nm": 0.1, "abbe_number": 60, "onset_of_direct_absorption_at_1_per_μm_eV": 6.61, "onset_above_band_gap_eV": 0.08, "onset_of_direct_absorption_at_10_per_μm_eV": 7.59, "direct_absorption_at_589_nm_per_μm": 0, "efficiency_of_an_ideal_solar_cell_0.5_μm_thick_by_direct_absorption_percent": 0.0}, "ground_state": {"method": "r²SCAN", "program": "dft", "energy_above_hull_meV_per_atom": 18, "magnetic_order": "none"}, "notes_on_the_results": {"notes": ["Every transition is moved up by 1.50 eV, which makes the least direct gap 6.53 eV, as in HSE06. That is also its band gap.", "The transition across r²SCAN's least direct gap, at Γ, is weak: its Kane energy 2|p|²/m is 0.02 eV, as a mean over polarisations (0.05 along a, 0.00 along b and 0.00 along c). That is summed over the 2 transitions within about 0.03 eV of the lowest. The first transition at that point whose mean Kane energy is 1 eV or more lies 1.17 eV higher.", "Some polarisation reaches 1 per μm at 6.57 eV, and each has done so by 7.25 eV. But they don't all reach it at once until 7.74 eV. By axis, it is first reached at 6.57 eV along a, 7.24 eV along b and 6.66 eV along c.", "Up to 14 eV, the mean ε₂, smoothed by 0.1 eV, has 6 peaks, of which the lowest in energy and the most prominent are 4.5 at 7.8 eV, 1.7 at 8.2 eV, 3.9 at 9.3 eV and 3.1 at 10.8 eV."]}, "run_times": {"this_property": ["HSE06 single point with band energies (16 atoms, 3×3×3 k-mesh, bands at 5 k-points): 16 s on 16 vCPUs (Intel Xeon).", "r²SCAN single point with independent-particle optics (16 atoms, 48 k-points, 138 bands, k·p interpolation between the k-points): 99 s on 4 vCPUs (Intel Xeon).", "r²SCAN single point with independent-particle optics (16 atoms, 48 k-points, 1 k-point for the optics, 48 empty bands): 29 s on 4 vCPUs (Intel Xeon).", "Together these used 13 vCPU-minutes."]}}